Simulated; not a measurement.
{"formula": "LaPd2As2", "space_group": "I4/mmm", "property": "sound speeds, the Debye temperature, and rough estimates of the thermal conductivity", "method": {"name": "Christoffel's equation for sound, starting from the crystal as relaxed in MS2", "program": "VASP 6.6.1", "run_in": "MS2", "by_quantity": ["Debye temperature, longitudinal speed of sound, transverse speed of sound: MS2, from the elastic constants"], "in_general": "The elastic constants, from strained cells in the ground state's own method, give the speeds and the Debye temperature. Cahill's model gives the conductivity of a glass, and Slack's formula a rough one for the crystal, with no scattering calculated and the anharmonicity guessed from Poisson's ratio. In our test on 51 measured crystals, with r²SCAN's elastic constants, Slack's was typically off by a factor of 2.6, either way. The ground state's own program gives the stresses. Our own scripts fit the elastic constants to them, and apply the published formulas."}, "structure": {"cell": {"a": 4.289, "c": 10.343}, "sites": [["La", "2a", 0, 0, 0], ["Pd", "4d", 0, 0.5, 0.25], ["As", "4e", 0, 0, 0.3788]], "relaxed_in": "MS2", "starting_structure": "a calculated one from the Materials Project"}, "values": {"longitudinal_sound_speed_of_a_polycrystal_in_km/s": 4.49, "shear_sound_speed_of_a_polycrystal_in_km/s": 2.25, "Debye_mean_of_the_sound_speeds_in_km/s": 2.51, "highest_sound_speed_in_any_direction_in_km/s": 4.71, "lowest_sound_speed_in_any_direction_in_km/s": 1.82, "acoustic_impedance_of_a_polycrystal_in_MRayl": 39.3, "Debye_temperature_from_the_elastic_constants_in_K": 280, "least_lattice_thermal_conductivity_at_300_K_by_Cahill's_model_in_W/(m_K)": 0.65, "lattice_thermal_conductivity_at_300_K_by_Slack's_formula_in_W/(m_K)": null}, "notes_on_the_results": {"notes": ["Sound, from the elastic constants by VASP's MS2: in a polycrystal 4.49 km/s lengthwise and 2.25 in shear, from a bulk modulus of 117 GPa, a shear modulus of 44.4 GPa and a density of 8.75 g/cm³. Its acoustic impedance is 39.3 MRayl.", "The three waves' speeds in km/s are 4.56, 2.53 and 1.97 along a; 4.31, 2.53 and 2.53 along c. Over all directions they range from 1.82 to 4.71.", "Debye temperature: 280 K, from a mean speed of 2.51 km/s, which is over the single crystal's directions and weights the slowest waves most.", "Cahill's model gives 0.65 W/(m K) at 300 K for the conductivity that its lattice would have as a glass, which is roughly the least that it could have.", "In MS2 it is a metal, whose electrons carry and scatter heat, so Slack's estimate is left out."]}, "run_times": {"this_calculation": ["The learned potential PET-OMat, finite-difference Hessian to precondition DFT's relaxation, 4 runs (5 atoms): 12 to 14 s each on 4 vCPUs (AMD EPYC), summing to 54 s.", "VASP, MS2 relaxation in a fixed cell for the elastic constants, 4 runs (5 atoms, 16×16×16 k-mesh): from 12 min (2 steps) to 4.3 h (12 steps) on 32 vCPUs (AMD EPYC), summing to 6.2 h.", "Together these used 199 vCPU-hours."]}}